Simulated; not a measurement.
{"formula": "Y2P4O13", "space_group": "C222_1", "property": "Bader charges", "method": {"name": "r²SCAN, with Bader's analysis of the density", "program": "our DFT code", "known_error": "In our tests on over 100 crystals, our DFT code's and VASP's mean charges of an element differed by 0.01 e in the median, and by about 0.3 e at most, in perchlorates, where our DFT code's match a calculation with all the electrons."}, "notes": ["Sites are numbered by element in the order of the structure's list, and are given only where an element's atoms differ by 0.05 e or more.", "A Bader charge is not an oxidation state: in a salt it's usually smaller, and in an alloy it also counts how the atoms share the space.", "Our own script averages the atoms' charges, and gives any maximum of the density on a bond between two like atoms of a non-metal or metalloid to those atoms.", "The remaining notes are on the crystal's structure and ground state.", "The gap in r²SCAN is typically 20 to 30% too narrow, by our tests."], "caution": "The crystal's structure or ground state is in some doubt; see the notes after the results.", "values": {"mean_charges_e": {"Y": 2.38, "P": 3.9, "O": -1.57}, "charges_of_unlike_sites_e": {"O1": -1.63, "O2": -1.56, "O3": -1.55, "O4": -1.6, "O5": -1.54, "O6": -1.56, "O7": -1.55}, "mean_basin_volumes_Å3": {"Y": 12.4, "P": 2.8, "O": 17.0}}, "structure": {"cell": {"a": 7.041, "b": 17.35, "c": 8.588}, "sites": [["Y", "8c", 0.2502, 0.1465, 0.1467], ["P", "8c", 0.2138, 0.4359, 0.2737], ["P", "8c", 0.2407, 0.1594, 0.5008], ["O", "4b", 0, 0.4109, 0.25], ["O", "8c", 0.0789, 0.3518, 0.9032], ["O", "8c", 0.0787, 0.1574, 0.3828], ["O", "8c", 0.2044, 0.0837, 0.6062], ["O", "8c", 0.2092, 0.1162, 0.8962], ["O", "8c", 0.2336, 0.4797, 0.7017], ["O", "8c", 0.244, 0.2278, 0.6067]], "relaxed_in": "r²SCAN", "starting_structure": "a calculated one from the Materials Project"}, "ground_state": {"method": "r²SCAN", "program": "our DFT code", "energy_above_hull_meV_per_atom": 7, "magnetic_order": "none"}, "notes_on_the_results": {"notes": ["The remaining notes are on the crystal's structure and ground state.", "Learned potentials relaxed some other structures of this formula and put them higher, and DFT didn't calculate them, so one may still be lower."]}, "run_times": {"this_property": ["Our DFT code, r²SCAN single point with Bader charges (38 atoms, 96 k-points): 27 s on 16 vCPUs (AMD EPYC)."]}}